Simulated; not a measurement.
{"formula": "C14H10N4O6", "space_group": "P2_1/c", "property": "Bader charges", "method": {"name": "r²SCAN+rVV10, with Bader's analysis of the density", "program": "our DFT code", "known_error": "In our tests on over 100 crystals, our DFT code's and VASP's mean charges of an element differed by 0.01 e in the median, and by about 0.3 e at most, in perchlorates, where our DFT code's match a calculation with all the electrons."}, "notes": ["Sites are numbered by element in the order of the structure's list, and are given only where an element's atoms differ by 0.05 e or more.", "A Bader charge is not an oxidation state: in a salt it's usually smaller, and in an alloy it also counts how the atoms share the space.", "Our own script averages the atoms' charges, and gives any maximum of the density on a bond between two like atoms of a non-metal or metalloid to those atoms."], "caution": "The crystal's structure or ground state is in some doubt; see the notes after the results.", "values": {"mean_charges_e": {"C": 0.25, "H": 0.2, "O": -0.74, "N": -0.26}, "charges_of_unlike_sites_e": {"C1": -0.01, "C2": 1.52, "C3": -0.03, "C4": 0.03, "C5": 0.0, "C6": 0.23, "C7": 0.02, "H1": 0.13, "H2": 0.09, "H3": 0.54, "H4": 0.11, "H5": 0.11, "O1": -0.48, "O2": -1.24, "O3": -0.51, "N1": -0.88, "N2": 0.37}, "mean_basin_volumes_Å3": {"C": 9.9, "H": 5.1, "O": 15.8, "N": 9.3}}, "structure": {"cell": {"a": 4.772, "b": 9.325, "c": 14.889, "beta": 99.83}, "sites": [["C", "4e", 0.0177, 0, 0.2213], ["C", "4e", 0.0787, 0.0159, 0.3884], ["C", "4e", 0.0798, 0.5565, 0.2027], ["C", "4e", 0.1131, 0.536, 0.3659], ["C", "4e", 0.3099, 0.6514, 0.2142], ["C", "4e", 0.3415, 0.6303, 0.3755], ["C", "4e", 0.4423, 0.6887, 0.3013], ["H", "4e", 0.0408, 0.4915, 0.4249], ["H", "4e", 0.1981, 0.5718, 0.7317], ["H", "4e", 0.2866, 0.5202, 0.0505], ["H", "4e", 0.3813, 0.6992, 0.1558], ["H", "4e", 0.3824, 0.2363, 0.6875], ["O", "4e", 0.2868, 0.2283, 0.0239], ["O", "4e", 0.3328, 0.5186, 0.9003], ["O", "4e", 0.3583, 0.6404, 0.5311], ["N", "4e", 0.0691, 0.5188, 0.0424], ["N", "4e", 0.4809, 0.6695, 0.467]], "relaxed_in": "r²SCAN+rVV10", "starting_structure": "a measured one from the Crystallography Open Database"}, "ground_state": {"method": "r²SCAN+rVV10", "program": "our DFT code", "energy_above_hull_meV_per_atom": 412, "magnetic_order": "none"}, "notes_on_the_results": {"notes": ["The remaining notes are on the crystal's structure and ground state.", "Its volume ends 6% smaller than in the measured structure from which it began. The calculation leaves out thermal and zero-point expansion.", "In our tests on crystals of molecules, so narrow a gap in r²SCAN+rVV10 was typically 25 to 40% narrower than HSE06's, which may itself be too narrow."]}, "run_times": {"this_property": ["Our DFT code, r²SCAN+rVV10 single point with Bader charges (68 atoms, 72 k-points): 73 s on 16 vCPUs (Intel Xeon)."]}}